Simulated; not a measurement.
{"formula": "Y2WO6", "space_group": "P2/c", "property": "Raman spectrum", "method": {"name": "harmonic modes at Γ, from force constants, Born charges and Raman tensors by perturbation theory in r²SCAN, with Placzek's formula for a powder's areas at 532 nm and 300 K, off resonance", "program": "The DFT code, with our own scripts for the modes, their symmetries and their areas", "known_error": "In our tests on 40 insulators, half of 110 measured Raman lines were met within 1.4%, and nine in ten within 7%; the line of largest area was the one that is measured strongest in 8 of 10 crystals (whose spectra we took from memory), and no efficiency was set against a measured one."}, "notes": ["Strongest means of largest area. Widths aren't calculated, and a narrow line may stand taller.", "Only a few kinds of bond are examined in naming a mode's motion, so it may also stretch others.", "The values leave out spin–orbit coupling.", "The remaining notes are on the crystal's structure and ground state.", "In a wide-gap oxide of Ti, V, Nb, Ta, Mo or W, the gap in r²SCAN is typically 0 to 15% below the measured edge of absorption, by our tests."], "values": {"lines_allowed_by_symmetry": 54, "strongest_line_cm-1": 834, "strongest_line_percent_of_area": 32, "strongest_line_efficiency_1e-9_per_cm_per_sr": 290, "total_efficiency_1e-9_per_cm_per_sr": 920, "lines": [{"frequency_cm-1": 78, "symmetry": "Bg", "area_percent_of_strongest": 2, "kinetic_energy_and_motion": "W 50%, Y 38%; shifts WO₆ groups"}, {"frequency_cm-1": 79, "symmetry": "Ag", "area_percent_of_strongest": 7, "kinetic_energy_and_motion": "W 40%, Y 39%, O 20%"}, {"frequency_cm-1": 103, "symmetry": "Bg", "area_percent_of_strongest": "<1", "kinetic_energy_and_motion": "Y 52%, W 29%, O 19%"}, {"frequency_cm-1": 105, "symmetry": "Ag", "area_percent_of_strongest": 5, "kinetic_energy_and_motion": "W 56%, Y 31%; shifts WO₆ groups"}, {"frequency_cm-1": 118, "symmetry": "Ag", "area_percent_of_strongest": 2, "kinetic_energy_and_motion": "W 57%, Y 31%; shifts WO₆ groups"}, {"frequency_cm-1": 127, "symmetry": "Bg", "area_percent_of_strongest": "<1", "kinetic_energy_and_motion": "Y 50%, W 41%"}, {"frequency_cm-1": 140, "symmetry": "Ag", "area_percent_of_strongest": "<1", "kinetic_energy_and_motion": "Y 58%, W 26%, O 16%"}, {"frequency_cm-1": 141, "symmetry": "Bg", "area_percent_of_strongest": "<1", "kinetic_energy_and_motion": "Y 54%, W 28%, O 18%"}, {"frequency_cm-1": 144, "symmetry": "Bg", "area_percent_of_strongest": 1, "kinetic_energy_and_motion": "Y 72%, W 19%"}, {"frequency_cm-1": 153, "symmetry": "Bg", "area_percent_of_strongest": "<1", "kinetic_energy_and_motion": "Y 75%, W 15%"}, {"frequency_cm-1": 168, "symmetry": "Bg", "area_percent_of_strongest": "<1", "kinetic_energy_and_motion": "Y 66%, W 21%"}, {"frequency_cm-1": 174, "symmetry": "Ag", "area_percent_of_strongest": 4, "kinetic_energy_and_motion": "Y 77%, O 19%"}, {"frequency_cm-1": 179, "symmetry": "Ag", "area_percent_of_strongest": 2, "kinetic_energy_and_motion": "Y 54%, O 26%, W 20%"}, {"frequency_cm-1": 191, "symmetry": "Bg", "area_percent_of_strongest": 1, "kinetic_energy_and_motion": "Y 74%"}, {"frequency_cm-1": 200, "symmetry": "Ag", "area_percent_of_strongest": 6, "kinetic_energy_and_motion": "Y 60%, O 29%"}, {"frequency_cm-1": 215, "symmetry": "Bg", "area_percent_of_strongest": 2, "kinetic_energy_and_motion": "Y 66%, O 23%"}, {"frequency_cm-1": 223, "symmetry": "Ag", "area_percent_of_strongest": 7, "kinetic_energy_and_motion": "Y 46%, O 42%; stretches Y–O"}, {"frequency_cm-1": 239, "symmetry": "Ag", "area_percent_of_strongest": 4, "kinetic_energy_and_motion": "O 75%, Y 23%"}, {"frequency_cm-1": 239, "symmetry": "Bg", "area_percent_of_strongest": 7, "kinetic_energy_and_motion": "O 88%"}, {"frequency_cm-1": 252, "symmetry": "Bg", "area_percent_of_strongest": 3, "kinetic_energy_and_motion": "Y 71%, O 22%"}, {"frequency_cm-1": 268, "symmetry": "Ag", "area_percent_of_strongest": 19, "kinetic_energy_and_motion": "O 84%; bends WO₆ groups"}, {"frequency_cm-1": 273, "symmetry": "Bg", "area_percent_of_strongest": 2, "kinetic_energy_and_motion": "O 85%; stretches Y–O"}, {"frequency_cm-1": 280, "symmetry": "Ag", "area_percent_of_strongest": 5, "kinetic_energy_and_motion": "O 68%, Y 22%"}, {"frequency_cm-1": 289, "symmetry": "Bg", "area_percent_of_strongest": 1, "kinetic_energy_and_motion": "O 77%, Y 19%"}, {"frequency_cm-1": 296, "symmetry": "Ag", "area_percent_of_strongest": 5, "kinetic_energy_and_motion": "O 60%, Y 26%"}, {"frequency_cm-1": 308, "symmetry": "Bg", "area_percent_of_strongest": 4, "kinetic_energy_and_motion": "O 87%; turns WO₆ groups"}, {"frequency_cm-1": 336, "symmetry": "Ag", "area_percent_of_strongest": 12, "kinetic_energy_and_motion": "O 97%; bends WO₆ groups"}, {"frequency_cm-1": 342, "symmetry": "Bg", "area_percent_of_strongest": 2, "kinetic_energy_and_motion": "O 94%; stretches Y–O"}, {"frequency_cm-1": 360, "symmetry": "Bg", "area_percent_of_strongest": "<1", "kinetic_energy_and_motion": "O 80%; bends WO₆ groups"}, {"frequency_cm-1": 363, "symmetry": "Ag", "area_percent_of_strongest": 6, "kinetic_energy_and_motion": "O 95%; turns WO₆ groups"}, {"frequency_cm-1": 372, "symmetry": "Bg", "area_percent_of_strongest": 2, "kinetic_energy_and_motion": "O 96%; bends WO₆ groups"}, {"frequency_cm-1": 397, "symmetry": "Ag", "area_percent_of_strongest": 7, "kinetic_energy_and_motion": "O 93%"}, {"frequency_cm-1": 423, "symmetry": "Bg", "area_percent_of_strongest": 2, "kinetic_energy_and_motion": "O 84%; bends WO₆ groups"}, {"frequency_cm-1": 428, "symmetry": "Ag", "area_percent_of_strongest": 12, "kinetic_energy_and_motion": "O 97%; bends WO₆ groups"}, {"frequency_cm-1": 443, "symmetry": "Ag", "area_percent_of_strongest": 4, "kinetic_energy_and_motion": "O 90%; bends WO₆ groups"}, {"frequency_cm-1": 445, "symmetry": "Bg", "area_percent_of_strongest": 4, "kinetic_energy_and_motion": "O 97%; bends WO₆ groups"}, {"frequency_cm-1": 458, "symmetry": "Bg", "area_percent_of_strongest": "<1", "kinetic_energy_and_motion": "O 93%; bends WO₆ groups"}, {"frequency_cm-1": 467, "symmetry": "Ag", "area_percent_of_strongest": "<1", "kinetic_energy_and_motion": "O 89%; bends WO₆ groups"}, {"frequency_cm-1": 498, "symmetry": "Bg", "area_percent_of_strongest": 2, "kinetic_energy_and_motion": "O 97%; bends WO₆ groups"}, {"frequency_cm-1": 501, "symmetry": "Ag", "area_percent_of_strongest": 3, "kinetic_energy_and_motion": "O 97%; bends WO₆ groups"}, {"frequency_cm-1": 520, "symmetry": "Ag", "area_percent_of_strongest": 3, "kinetic_energy_and_motion": "O 98%; bends WO₆ groups"}, {"frequency_cm-1": 520, "symmetry": "Bg", "area_percent_of_strongest": 13, "kinetic_energy_and_motion": "O 99%; bends WO₆ groups"}, {"frequency_cm-1": 549, "symmetry": "Ag", "area_percent_of_strongest": 7, "kinetic_energy_and_motion": "O 98%; stretches Y–O"}, {"frequency_cm-1": 561, "symmetry": "Bg", "area_percent_of_strongest": 1, "kinetic_energy_and_motion": "O 99%; bends WO₆ groups"}, {"frequency_cm-1": 591, "symmetry": "Ag", "area_percent_of_strongest": 6, "kinetic_energy_and_motion": "O 98%; stretches Y–O"}, {"frequency_cm-1": 593, "symmetry": "Bg", "area_percent_of_strongest": 9, "kinetic_energy_and_motion": "O 97%; bends WO₆ groups"}, {"frequency_cm-1": 620, "symmetry": "Ag", "area_percent_of_strongest": 7, "kinetic_energy_and_motion": "O 97%; bends WO₆ groups"}, {"frequency_cm-1": 639, "symmetry": "Bg", "area_percent_of_strongest": "<1", "kinetic_energy_and_motion": "O 96%; stretches W–O antisymmetrically"}, {"frequency_cm-1": 665, "symmetry": "Ag", "area_percent_of_strongest": 3, "kinetic_energy_and_motion": "O 97%; stretches W–O antisymmetrically"}, {"frequency_cm-1": 669, "symmetry": "Bg", "area_percent_of_strongest": 4, "kinetic_energy_and_motion": "O 90%; stretches W–O antisymmetrically"}, {"frequency_cm-1": 691, "symmetry": "Bg", "area_percent_of_strongest": 8, "kinetic_energy_and_motion": "O 94%; stretches W–O antisymmetrically"}, {"frequency_cm-1": 708, "symmetry": "Ag", "area_percent_of_strongest": 3, "kinetic_energy_and_motion": "O 92%; stretches W–O antisymmetrically"}, {"frequency_cm-1": 833, "symmetry": "Bg", "area_percent_of_strongest": "<1", "kinetic_energy_and_motion": "O 99%; stretches W–O"}, {"frequency_cm-1": 834, "symmetry": "Ag", "area_percent_of_strongest": 100, "kinetic_energy_and_motion": "O 99%; stretches W–O symmetrically"}], "optical_modes_by_where_symmetry_allows_them": {"Raman": "26Ag + 28Bg", "infrared": "25Au + 26Bu"}, "mean_electronic_permittivity": 4.48}, "structure": {"cell": {"a": 7.621, "b": 5.339, "c": 11.363, "beta": 104.45}, "sites": [["Y", "2e", 0, 0.182, 0.25], ["Y", "2f", 0.5, 0.2374, 0.25], ["Y", "4g", 0.2985, 0.3113, 0.9222], ["W", "4g", 0.221, 0.2469, 0.613], ["O", "4g", 0.0094, 0.1418, 0.8883], ["O", "4g", 0.1346, 0.3482, 0.4525], ["O", "4g", 0.2103, 0.4872, 0.2281], ["O", "4g", 0.2849, 0.037, 0.7712], ["O", "4g", 0.3516, 0.0208, 0.0702], ["O", "4g", 0.437, 0.4627, 0.6036]], "relaxed_in": "r²SCAN", "starting_structure": "a calculated one from the Materials Project"}, "ground_state": {"method": "r²SCAN", "program": "dft", "energy_above_hull_meV_per_atom": 0, "magnetic_order": "none"}, "notes_on_the_results": {"notes": ["In the vibration at 834 cm⁻¹, with the largest move of an atom taken as 0.1 Å, the first-order changes of length include +0.04 to +0.10 Å for W–O (1.84 to 2.07 Å long, and changing most at 1.84) and −0.08 to 0.00 Å for Y–O (2.24 to 2.54 Å long, and changing most at 2.32).", "For the three strongest lines, the sites with at least 15% of the kinetic energy are: O1 (36%), O2 (23%) and O5 (17%) in the Ag line at 834 cm⁻¹; O2 (25%), O1 (25%) and O4 (18%) in the Ag line at 268 cm⁻¹; O2 (34%), O6 (31%) and O1 (19%) in the Bg line at 520 cm⁻¹. An element's sites are numbered in the structure's order.", "A separate calculation of its harmonic spectrum, by frozen waves, found no imaginary mode at its own wavevectors."]}, "run_times": {"this_property": ["r²SCAN DFPT Γ-point phonons, permittivity and Born charges with their ground state (36 atoms, 18 k-points, further k-points of its own for the field's response): 90 s on 16 vCPUs (AMD EPYC).", "r²SCAN DFPT Raman tensors and χ⁽²⁾ with their ground state (36 atoms, 12 k-points, 24-point k-mesh for the density and further k-points of its own for the field's response): 4.5 min on 16 vCPUs (AMD EPYC).", "Together these used 96 vCPU-minutes."]}}